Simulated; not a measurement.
{"material": "amorphous Hf₈₉Si₆Ta₅ oxide", "nominal_atomic_percent": {"Hf": 29.42, "O": 66.94, "Si": 1.98, "Ta": 1.65}, "how_its_cells_were_made": "The learned potential PET-MAD-S 1.6 cooled 6 melts of about 100 atoms (starting temperature 4300 to 4400 K) at 94 to 290 K/ps, with its pressure corrected to DFT's, to 45% of their starting temperature, and then to 300 K in a few ps. VASP, in r²SCAN+rVV10 without spin, then relaxed each glass's atoms and volume at 0 K. Springs kept the hot anions from pairing. So fast a quench leaves more disorder than a real glass has, and the composition may really crystallise or unmix.", "cell": "Number 1 of 6. One cell's values scatter about the glass's.", "atoms_in_the_cell": {"Hf": 29, "O": 67, "Si": 2, "Ta": 2}, "structure": {"method": "A learned potential's quench, last relaxed in r²SCAN+rVV10 by our DFT code.", "cubic_cell_side_angstrom": 10.734, "positions_angstrom": {"Hf": [[4.7, 5.05, 6.6], [6.7, 2.85, 6.08], [3.78, 0.57, 7.14], [0.21, 4.23, 4.28], [5.5, 8.17, 8.8], [9.43, 1.86, 8.67], [3.77, 2.51, 3.99], [8.84, 6.76, 5.69], [10.41, 6.88, 2.07], [2.67, 9.91, 3.54], [7.51, 4.75, 8.69], [4.9, 4.4, 1.22], [1.64, 5.95, 6.81], [7.57, 10.28, 6.43], [7.19, 6.7, 0.48], [8.8, 9.57, 9.39], [1.65, 3.47, 8.71], [0.47, 9.01, 6.8], [3.01, 6.61, 3.37], [6.85, 1.75, 0.24], [7.1, 5.05, 3.55], [1.71, 3.8, 1.53], [8.81, 1.96, 3.2], [9.75, 9.82, 3.81], [0.6, 10.71, 0.94], [10.55, 6.81, 9.78], [9.36, 4.07, 0.56], [3.84, 8.29, 6.06], [1.04, 1.36, 5.81]], "O": [[8.13, 3.07, 9.85], [2.88, 2.02, 6.02], [1.01, 6.08, 3.31], [8.49, 5.91, 7.37], [2.21, 1.09, 3.83], [0.82, 4.29, 6.1], [10.64, 3.14, 9.9], [4.92, 0.24, 10.68], [10.36, 2.29, 4.6], [5.91, 3.95, 7.78], [8.72, 8.06, 10.7], [7.98, 2.96, 1.6], [6.53, 5.1, 5.48], [3.71, 8.16, 9.87], [0.86, 9.61, 2.65], [8.95, 5.61, 9.99], [0.49, 7.93, 0.57], [10.43, 3.41, 2.3], [5.95, 8.45, 0.27], [5.13, 2.69, 10.65], [5.97, 6.12, 2.05], [2.68, 3.62, 10.44], [0.42, 10.25, 5.14], [8.31, 0.42, 4.6], [4.9, 6.97, 7.27], [7.34, 7.06, 4.2], [3.21, 5.96, 5.4], [3.25, 8.19, 2.05], [5.4, 3.89, 3.05], [6.53, 4.8, 10.73], [4.76, 3.36, 5.52], [9.68, 0.42, 2.19], [4.41, 9.52, 7.7], [9.03, 8.85, 5.77], [6.08, 1.0, 6.77], [8.32, 2.94, 7.33], [2.16, 7.92, 7.2], [4.38, 10.4, 2.41], [7.2, 9.2, 8.21], [6.64, 6.6, 9.2], [4.76, 7.57, 4.21], [0.09, 7.05, 6.03], [10.3, 8.38, 8.51], [0.88, 5.52, 8.66], [7.62, 3.12, 4.3], [3.71, 10.18, 5.34], [3.19, 5.37, 1.71], [9.4, 8.04, 3.22], [6.55, 9.41, 3.27], [7.84, 0.6, 9.75], [1.48, 1.76, 0.91], [2.14, 3.8, 3.59], [6.88, 0.81, 2.02], [3.07, 1.67, 8.89], [0.45, 2.16, 7.62], [5.39, 1.21, 4.11], [3.04, 4.6, 7.68], [6.21, 8.89, 5.76], [1.78, 10.6, 7.16], [9.21, 5.28, 4.36], [2.3, 8.2, 4.54], [2.59, 10.41, 0.37], [8.63, 5.75, 1.8], [3.6, 2.63, 1.82], [0.37, 5.31, 0.7], [9.25, 0.06, 7.54], [10.31, 0.12, 10.0]], "Si": [[5.82, 0.13, 3.02], [6.24, 8.21, 4.29]], "Ta": [[3.43, 1.57, 0.06], [4.14, 9.14, 0.62]]}}, "density": {"method": "The volume that VASP's r²SCAN+rVV10 gave after the learned potential's quench.", "known_error": "It was 4% from the measured density (root mean square) in 45 oxide glasses and dense films.", "g_per_cm3": 8.95}, "thermal_conductivity": {"method": "Calculated by the harmonic theory of Allen and Feldman, in r²SCAN+rVV10 without spin, by our plane-wave PAW DFT code. That relaxed the cell's atoms again at its volume, to 0.003 eV/Å, and found its force constants by perturbation theory, at 500 eV and Γ. They were interpolated to 4×4×4 wavevectors, with the long-ranged forces of the Born charges. A mode's diffusivity sums its couplings to the others by the heat flux, and we gave that sum's delta function a Gaussian's standard deviation of 1.1 meV, which is four spacings of the lower half of the modes. The modes have Bose–Einstein statistics, and the structure is frozen at every temperature. Anharmonicity, the long free paths of sound waves, any electrons' heat and a film's interfaces are left out.", "known_error": "It usually reads low, and it failed its check on films. For about 55 bulk oxide glasses at room temperature, it gave a median 0.8 of the measured value, and 0.65 to 1.1 for eight in ten. About a quarter of those were measured as diffusivities, which we multiplied by our own heat capacities. For 19 oxide and nitride films the median was 0.8 too, but that range was 0.5 to 1.6, and it predicted the changes between one laboratory's films no better than assuming none. In–Zn and In–Ga–Zn oxides read 0.45 to 0.75, and no oxide of Hf or Zr could be checked. Other temperatures are nearly unchecked, and the cold values can be much lower still, as Si₃N₄'s was at 100 K.", "cautions": ["Some of these results are doubtful; see the notes after them."], "at_300_k_w_per_m_k": 0.822, "along_x_y_and_z_at_300_k_w_per_m_k": [0.768, 0.893, 0.805], "by_temperature_w_per_m_k": {"100 K": 0.412, "150 K": 0.561, "200 K": 0.677, "250 K": 0.761, "300 K": 0.822, "400 K": 0.899, "500 K": 0.942, "600 K": 0.968}, "notes_on_the_results": {"cautions": ["In this cell, some interpolated modes away from Γ are imaginary, and are left out.", "In this cell, halving or doubling the Gaussian changes the value at 100 K by 11%."]}}, "dielectric_response": {"method": "Perturbation theory in r²SCAN+rVV10 by our DFT code, on a shifted 2×2×2 mesh, with the ions' part from the harmonic modes at Γ. One soft mode can dominate that part in a cell.", "known_error": "These weren't themselves checked against measurements. In 356 oxide cells both constants were a median 2% above those of a method in VASP, whose static constant erred by about 25% against measured oxides. That one was 1.6 to 1.8 times too high for five of nine films with much La or Zr, and only 0.4 to 0.6 of the four highest measured constants, those of Nb₂O₅, SrTa₂O₆, LaLuO₃ and a bismuth borate.", "electronic_dielectric_constant": 4.27, "static_dielectric_constant": 22.2, "mean_born_charges_e": {"Hf": 5.03, "O": -2.45, "Si": 3.51, "Ta": 5.6}}, "notes_on_the_results": {"remarks": ["1 of the 6 melts showed Bragg peaks at first, and ended amorphous only when cooled again, faster."]}, "run_times": ["r²SCAN+rVV10 relaxation, perturbation theory with a field and Allen–Feldman sums in our DFT code (100 atoms): 817 s on 16 vCPUs (AMD EPYC)."]}